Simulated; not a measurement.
{"formula": "FeSe2", "space_group": "Pa-3", "property": "spin–orbit splittings at the band edges", "method": {"name": "r²SCAN with spin–orbit coupling", "program": "dft", "known_error": "In our tests on 11 semiconductors with no atom heavier than tellurium, r²SCAN's split-off energies were typically 5% under the measured ones (in Carrier and Wei, arXiv:cond-mat/0403409), while its gaps are usually too narrow, and its spin splittings have had only one test against measurement (Sakano et al., arXiv:1205.3005)."}, "notes": ["The bands, and so the gap, were made self-consistent with spin–orbit coupling, with no atom moved.", "The crystal has an inversion, which with time reversal keeps every level twofold, so no band's spins are split.", "The remaining notes are on the crystal's structure and ground state.", "A real form can lie above another if it is made at high pressure or temperature. DFT can also misrank two forms, as r²SCAN puts rutile above anatase, and hcp Co above bcc."], "caution": "The crystal's structure or ground state is in some doubt; see the notes after the results.", "structure": {"cell": {"a": 5.771}, "sites": [["Fe", "4a", 0, 0, 0], ["Se", "8c", 0.3775, 0.3775, 0.3775]], "relaxed_in": "r²SCAN", "starting_structure": "a calculated one from the Materials Project"}, "values": {"r²SCAN_gap_without_the_coupling_eV": 0.46, "r²SCAN_gap_with_the_coupling_eV": 0.45, "valence_top_at": "Γ", "conduction_bottom_at": "Γ", "valence_spin_splitting_meV": 0, "valence_spin_splitting_coefficient_α_eV_Å": 0, "conduction_spin_splitting_meV": 0, "conduction_spin_splitting_coefficient_α_eV_Å": 0}, "measured": ["Measured on FeSe2 (orthorhombic, Pnnm): band gap 1.0 eV.", "Measured on FeSe2 (Pnnm): band gap 0.9 eV."], "ground_state": {"method": "r²SCAN", "program": "dft", "energy_above_hull_meV_per_atom": 52, "magnetic_order": "none"}, "notes_on_the_results": {"notes": ["Without the coupling, neither edge is a threefold level that lies clear of the other bands, so no split-off energy is given.", "The remaining notes are on the crystal's structure and ground state.", "Another structure of this formula, a measured one (COD 9017436) in space group Pnnm, lies 31 meV per atom below the crystal.", "In r²SCAN, a gap as narrow as this crystal's is often half the real one, or less."]}, "run_times": {"this_property": ["r²SCAN+SOC single point with band energies (12 atoms, 5×5×5 k-mesh, with a search for the band edges over many further k-points): 43 s on 16 vCPUs (Intel Xeon)."]}}